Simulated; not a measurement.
{"formula": "Sc5ZnIn4", "space_group": "P4/mmm", "property": "relaxed structure and formation energy", "method": {"name": "r²SCAN", "program": "dft", "known_error": "On alloys and other crystals with few anions or none in our tests, it missed measured formation enthalpies by 0.05 eV per atom and volumes by 1.5% on average. Its competing phases and elements may have used any of our builds. Put on one zero, their energies agreed within 0.13 meV per atom in nine of ten, but about one magnetic run in fifty ended in another state."}, "notes": ["A learned potential took the relaxation's first steps, and DFT finished it. No distortion of lower symmetry was looked for, except any that an order of spins or orbitals brings, so the crystal may be unstable against one.", "The hull is built from a list of measured and predicted phases of these elements, in the same method. Most of those were relaxed by a learned potential and then loosely by DFT, which in a few left the potential's cell as it was.", "In our tests the cohesive energies of 22 transition metals missed by 0.4 eV per atom on average, and a compound carries its elements' errors in proportion.", "The states at the Fermi level are averaged over about 0.1 eV.", "A label such as Sc1 counts that element's sites, in the structure's order.", "The formation energy is relative to hcp Sc (ferromagnetic in r²SCAN, unlike the real metal; the moments lower that metal by about 40 meV per Sc atom), hcp Zn and tetragonal In.", "Our list of phases has no other structure of this formula, so none was compared.", "r²SCAN can give a metal moments that are too large, or that the real one lacks, and can choose the wrong order."], "caution": "Some of these results are doubtful; see the notes after them.", "structure": {"cell": {"a": 3.306, "c": 19.715}, "sites": [["Sc", "1a", 0, 0, 0], ["Sc", "2g", 0, 0, 0.2099], ["Sc", "2g", 0, 0, 0.416], ["Zn", "1d", 0.5, 0.5, 0.5], ["In", "2h", 0.5, 0.5, 0.1051], ["In", "2h", 0.5, 0.5, 0.314]], "relaxed_in": "r²SCAN", "before_relaxation": {"source": "a calculated one from the Alexandria database", "space_group": "P4/mmm", "cell": {"a": 3.378, "c": 19.105}, "sites": [["Sc", "1a", 0, 0, 0], ["Sc", "2g", 0, 0, 0.2093], ["Sc", "2g", 0, 0, 0.4157], ["Zn", "1d", 0.5, 0.5, 0.5], ["In", "2h", 0.5, 0.5, 0.105], ["In", "2h", 0.5, 0.5, 0.3137]]}}, "values": {"formation_energy_eV_per_atom": -0.515, "energy_above_hull_meV_per_atom": 11, "cohesive_energy_eV_per_atom": 3.64, "band_gap_eV": 0.0, "states_at_fermi_level_per_eV_per_atom": 0.5, "unenhanced_sommerfeld_coefficient_mJ_per_K2_per_mol_of_atoms": 1.18, "density_g_per_cm3": 5.77, "volume_Å3_per_atom": 21.55, "magnetic_order": "antiferromagnetic", "kind_of_order_is_decided_in_this_method": false, "net_moment_μB_per_formula_unit": 0.0, "dimensions_of_bonding": 3, "is_polar": false, "nearest_neighbours_Å": {"Sc–Zn": 2.87, "Sc–In": 3.08}, "neighbours": {"Sc1": "8 In at 3.12 Å and 4 Sc at 3.31 Å [cuboctahedron]", "Sc2": "8 In (4 at 3.11 and 4 at 3.12 Å) and 4 Sc at 3.31 Å [cuboctahedron]", "Sc3": "4 Zn at 2.87 Å, 4 In at 3.08 Å and 5 Sc at 3.31 Å", "Zn": "8 Sc at 2.87 Å and 4 Zn at 3.31 Å", "In1": "8 Sc at 3.12 Å and 4 In at 3.31 Å [cuboctahedron]", "In2": "8 Sc (4 at 3.08 and 4 at 3.11 Å) and 4 In at 3.31 Å"}, "shortest_distances_of_other_pairs_Å": {"Zn–In": 3.67}, "lowest_mixture_of_other_formulas": [{"formula": "ScIn", "space_group": "P4/mmm", "share_of_atoms": 0.7, "formation_energy_eV_per_atom": -0.556, "structure_is_from": "the Materials Project"}, {"formula": "Sc3Zn2In", "space_group": "P4/mmm", "share_of_atoms": 0.3, "formation_energy_eV_per_atom": -0.457, "structure_is_from": "Alexandria"}], "energy_above_that_mixture_meV_per_atom": 11}, "notes_on_the_results": {"notes": ["The relaxed crystal is itself among the listed phases, one from Alexandria.", "The magnetic order is undecided, since the lowest states are too close to rank with confidence."]}, "run_times": {"relaxation_and_ground_state": ["The learned potential PET-MAD, first guess at the structure, which DFT may not use (10 atoms): 15 s on 4 vCPUs (Intel Xeon).", "r²SCAN single point, 14 runs (10 atoms): from 11 s (196 k-points, light settings) to 28 s (196 k-points, spin-polarised, light settings) on 4 vCPUs (AMD EPYC), summing to 5.2 min.", "r²SCAN single point, 24 runs (spin-polarised): from 9 s (20 atoms, 121 k-points, light settings) to 39 s (40 atoms, 72 k-points, light settings) on 16 vCPUs (AMD EPYC), summing to 5.7 min.", "r²SCAN relaxation, 2 runs (spin-polarised, 5 steps): 17 s (10 atoms, 196 k-points) and 38 s (20 atoms, 242 k-points) on 16 vCPUs (AMD EPYC).", "r²SCAN single point with band energies (20 atoms, 242 k-points, bands at 88 k-points, spin-polarised): 40 s on 16 vCPUs (AMD EPYC).", "Together these used 2.3 vCPU-hours."]}}